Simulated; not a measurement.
{"formula": "PtSi2", "space_group": "Pnnm", "property": "phonon-limited electrical resistivity", "method": {"name": "Harmonic phonons and their coupling to the electrons by linear response in PBEsol, with spin–orbit coupling, and then the Boltzmann equation, whose result our own script scales to the converged plasma energy", "program": "dft", "known_error": "In our tests on 16 heavy metals it gave 0.6 to 1.3 times the measured resistivities, and typically 0.85 times."}, "notes": ["The mesh of phonons stands for a supercell 11 Å wide. The electrons' smearing of 0.4 eV, with which the phonons were calculated, can hide a weak charge-density wave. For the sums over the Fermi surface, the phonons and their coupling were interpolated onto a much denser mesh.", "The resistivity that is given without an axis is the inverse of the conductivity's mean over directions, the mean free path is a mean too, and the plasma energy a root mean square.", "In our tests on 19 superconductors, which were without spin–orbit coupling, λ in PBEsol missed the value inferred from experiment by a factor of 1.4 on average.", "It's in PBEsol since we don't run r²SCAN's linear response with spin–orbit coupling."], "caution": "Some of these results are doubtful; see the notes after them.", "values": {"resistivity_300K_microohm_cm": 27, "resistivity_by_axis_300K_microohm_cm": {"a": 33, "b": 17, "c": 49}, "resistivity_rise_300K_percent_per_K": 0.39, "resistivity_77K_microohm_cm": 3.7, "resistivity_of_8nm_wire_along_best_of_three_axes_300K_microohm_cm": 26, "current_weighted_mean_free_path_300K_nm": 7.7, "drude_lifetime_300K_fs": 12, "electronic_thermal_conductivity_by_wiedemann_franz_300K_W_per_m_K": 27, "plasma_energy_eV": 3.9, "plasma_energy_by_axis_eV": {"a": 3.4, "b": 4.9, "c": 3.1}, "root_mean_square_fermi_speed_1e6_m_per_s": 0.51, "states_of_both_spins_at_fermi_level_per_eV_per_atom": 0.35, "electron_phonon_coupling_lambda": 0.38, "transport_electron_phonon_coupling": 0.38, "phonon_energy_below_which_half_of_the_transport_coupling_lies_meV": 19, "phonon_energy_below_which_half_of_the_resistivity_at_77K_lies_meV": 12}, "structure": {"cell": {"a": 5.621, "b": 6.05, "c": 2.821}, "sites": [["Pt", "2a", 0, 0, 0], ["Si", "4g", 0.1629, 0.3773, 0]], "relaxed_in": "r²SCAN", "starting_structure": "a calculated one from the Alexandria database"}, "ground_state": {"method": "r²SCAN", "program": "dft", "energy_above_hull_meV_per_atom": 42, "magnetic_order": "none"}, "notes_on_the_results": {"notes": ["The values aren't for the structure given, but for the one to which it relaxes again in PBEsol without spin–orbit coupling, where its volume is 1.5% smaller.", "In μΩ cm, the resistivity is 1207 times the transport coupling, λ_tr, over the square of the plasma energy in eV, times 0.92 for how fully 300 K excites the phonons, and times 0.96 for the rest: the current favours the states that scatter least, and the bands change within kT of the Fermi level. The rise with temperature and the value at 77 K are by Ziman's formula, which at 77 K lay 10 to 80% above the full Boltzmann equation in our tests.", "The wire is a square one along b, the best of three directions at right angles, whose walls scatter every electron diffusely. Wires in other directions may differ: in our two tests on cubic metals, they gave up to 7% more in NiAl, and about twice as much in ReO₃.", "The mean free path isn't scaled to the converged plasma energy, and its convergence with the mesh for the Fermi surface wasn't checked. With an eighth of the points on the mesh for the Fermi surface, the resistivity comes out 2% lower, and changes by up to 2% along single directions, and the wire's differs by 2%. The full mesh's density of states is within 3% of the converged one. The phonons' own mesh wasn't refined. At q = (0, 0, 0.5), q = (0, 0.5, 0), q = (0.5, 0, 0) and q = (0.5, 0.5, 0.5) in the reciprocal axes of the cell that is given, where a distortion would double the primitive cell, the phonons are merely interpolated, so an instability there could be missed.", "The remaining notes are on the crystal's structure and ground state.", "Another structure of this formula, one built by analogy with a form of NiSi₂, in space group Fm-3m, lies 11 meV per atom below the crystal."]}, "run_times": {"this_property": ["PBEsol single point, 2 runs (6 atoms): 3 s (108 k-points) and 12 s (864 k-points) on 4 vCPUs (Intel Xeon).", "PBEsol relaxation (6 atoms, 400 k-points, 6 steps): 10 s on 4 vCPUs (Intel Xeon 6975P-C).", "PBEsol+SOC DFPT electron–phonon coupling with its ground state, Boltzmann resistivity and Eliashberg equations (6 atoms, 324 k-points, 12-point q-mesh, 6,144-point fine k- and q-mesh): 3.0 h on 60 vCPUs (Intel Xeon).", "Together these used 182 vCPU-hours."]}}